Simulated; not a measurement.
{"formula": "Ba2MnTaO6", "space_group": "I4/mmm", "property": "lattice thermal conductivity", "of": {"temperature_K": 300}, "method": {"name": "the phonons' Boltzmann equation with three-phonon, four-phonon and isotope scattering but none by spins, and wave-like tunnelling between branches, on forces from r²SCAN+U", "program": "The DFT code, phono3py 4.13 and FourPhonon 1.3, with our own scripts for the force constants", "known_error": "In our test of r²SCAN near 300 K on 44 crystals that are bonded in three dimensions, it lay typically 13% above single crystals' measured values and 50% above polycrystals', and one in ten was off by a factor of 2. None of those was a metal or a magnet, or held hydrogen."}, "notes": ["The crystal is taken as perfectly ordered, and any mixing of its elements on one kind of site, as in a solid solution, would usually lower the conductivity, and greatly if their masses differ widely.", "The conductivity is a mean over directions, for the perfect lattice as it is at 0 K, whether or not that survives to this temperature.", "The force constants were fitted to the forces in 44 randomly displaced supercells, with Born charges found by perturbation theory with PBEsol+U, on the crystal as relaxed in that, with a U of 3.9 eV on Mn.", "The strongest bonds set the cubic forces' share, which says little of a loosely held atom.", "The carriers' medians are weighted by the heat that each mode carries, and that of the free path needn't be the product of the other two. These medians follow whichever modes still carry the heat, so more scattering can raise them.", "Branches are counted from the lowest at each wavevector.", "The phonons' mesh has 810 wavevectors, and a listed mode's share of the heat is that of all its equivalent wavevectors together. The modes nearest Γ also stand for the longer waves that the mesh misses, so their shares, and those of the lowest frequencies, depend on the mesh.", "Tunnelling between branches is in the conductivity, and is left out of the shares of the heat and of the medians.", "The heat capacity and the diffusivity too are the vibrations' alone.", "Wavevectors q are in the reciprocal axes of the conventional cell.", "The values leave out spin–orbit coupling.", "The remaining notes are on the crystal's structure and ground state.", "In our tests on oxides, the gap in r²SCAN with a U missed measured ones by 0.5 eV on average, and was about as often too wide as too narrow.", "r²SCAN+U can choose the wrong magnetic order, or give one to a crystal that really has none."], "caution": "The crystal's structure or ground state is in some doubt; see the notes after the results.", "values": {"conductivity_W_per_m_K": 6.8, "conductivity_by_axis_W_per_m_K": {"a": 7.6, "b": 7.6, "c": 5.3}, "isotopically_pure_conductivity_W_per_m_K": 6.9, "conductivity_in_100_nm_grains_W_per_m_K": 4.7, "conductivity_by_axis_within_one_100_nm_grain_W_per_m_K": {"a": 5.1, "b": 5.1, "c": 4.0}, "frequency_below_which_heat_is_carried_in_100_nm_grains_cm-1": {"50%": 105, "90%": 317}, "percent_of_heat_by_the_lowest_three_branches_in_100_nm_grains": 48, "lattice_thermal_diffusivity_mm2_per_s": 2.7, "isochoric_heat_capacity_MJ_per_m3_K": 2.51, "heat_carriers": {"median_free_path_nm": 28, "median_speed_km_per_s": 3.0, "median_lifetime_ps": 10.0, "percent_of_heat_capacity_that_carries_half_the_heat": 1.0}, "frequency_below_which_heat_is_carried_cm-1": {"50%": 73, "90%": 276}, "percent_of_heat_by_frequency_cm-1": {"0 to 50": 29, "50 to 100": 34, "100 to 150": 11, "150 to 200": 9, "200 to 250": 6, "250 to 300": 3, "300 to 350": 3, "350 to 400": 2, "over 400": 3}, "percent_of_heat_by_branch": {"1": 15, "2": 23, "3": 25, "4": 3, "5": 2, "6": 3, "7 to 30": 30}, "modes_that_carry_the_most_heat": [{"branch": 3, "at": "q = (1/9, 0, 0)", "equivalent_wavevectors": 4, "frequency_cm-1": 43, "speed_km_per_s": 6.3, "lifetime_ps": 45, "percent_of_heat": 7.0}, {"branch": 2, "at": "q = (1/9, 0, 0)", "equivalent_wavevectors": 4, "frequency_cm-1": 23, "speed_km_per_s": 3.5, "lifetime_ps": 79, "percent_of_heat": 3.8}, {"branch": 3, "at": "q = (1/9, 0, 1/5)", "equivalent_wavevectors": 8, "frequency_cm-1": 58, "speed_km_per_s": 5.6, "lifetime_ps": 15, "percent_of_heat": 3.6}, {"branch": 2, "at": "q = (1/9, 0, 1/5)", "equivalent_wavevectors": 8, "frequency_cm-1": 35, "speed_km_per_s": 3.2, "lifetime_ps": 36, "percent_of_heat": 2.9}, {"branch": 3, "at": "q = (1/9, 1/9, 0)", "equivalent_wavevectors": 4, "frequency_cm-1": 58, "speed_km_per_s": 5.8, "lifetime_ps": 24, "percent_of_heat": 2.8}, {"branch": 3, "at": "q = (1/9, 1/9, 1/5)", "equivalent_wavevectors": 8, "frequency_cm-1": 70, "speed_km_per_s": 5.3, "lifetime_ps": 14, "percent_of_heat": 2.6}, {"branch": 1, "at": "q = (1/9, 0, 0)", "equivalent_wavevectors": 4, "frequency_cm-1": 23, "speed_km_per_s": 3.4, "lifetime_ps": 58, "percent_of_heat": 2.6}, {"branch": 2, "at": "q = (1/9, 1/9, 1/5)", "equivalent_wavevectors": 8, "frequency_cm-1": 43, "speed_km_per_s": 3.2, "lifetime_ps": 28, "percent_of_heat": 2.0}], "heat_capacity_weighted_anharmonic_linewidth_percent_of_frequency": 1.7, "cubic_forces_at_classical_thermal_displacements_percent_of_harmonic": 15, "four_phonon_percent_of_heat_carrying_phonons_scattering": 7, "tunnelling_percent_of_conductivity": 5}, "structure": {"cell": {"a": 5.592, "c": 8.615}, "sites": [["Ba", "4d", 0, 0.5, 0.25], ["Mn", "2a", 0, 0, 0], ["Ta", "2b", 0, 0, 0.5], ["O", "4e", 0, 0, 0.2712], ["O", "8h", 0.2462, 0.2462, 0]], "relaxed_in": "r²SCAN+U (U = 1.7 eV on Mn)", "starting_structure": "a calculated one from the Materials Project"}, "ground_state": {"method": "r²SCAN+U", "program": "dft", "energy_above_hull_meV_per_atom": 2, "magnetic_order": "antiferromagnetic"}, "notes_on_the_results": {"notes": ["The forces are those of the antiferromagnetic state that was calculated, at 0 K. Its spins or orbitals then have less symmetry than the crystal, so the fit averages the force constants over their domains, and misses the harmonic forces by 1.4%. Heat that the spins carry is left out, and so is their scattering of phonons. That scattering would lower the lattice's part, above all where the spins are disordered. In our test at 300 K, MnF₂, MnO and MnTe, and NiO and Fe₂O₃ with a U, came out at 0.7 to 1.4 times their measured conductivities, but Cr₂O₃ at 3.4 times.", "The conductivity would be 9% higher without four-phonon scattering, and unchanged in the relaxation-time approximation.", "Our own correction for the longest sound waves, which phono3py's mesh samples poorly, gives 13% of the conductivity.", "The grains' walls are taken to scatter every phonon. The conductivity in grains includes 0.32 W/(m K) of tunnelling, which was calculated again with the walls' scattering added to the modes' widths. The values by axis within one grain include tunnelling.", "Tunnelling isn't calculated again for the mean values without four-phonon scattering and with one isotope of each element, but is held at 0.32 W/(m K).", "By the fitted force constants, the lowest optical mode at Γ is 111 cm⁻¹, moving the atoms mostly along c, with 100% of its kinetic energy on Ba; and the lowest mode of the waves that double the cell, at q = (1/2, 0, 1/2), is 79 cm⁻¹, moving the atoms mostly along c, with 68% of its kinetic energy on Ba and 26% on Ta. A mode can be low because its atoms are heavy, so these shares needn't show which atom is held most loosely.", "A separate calculation of its harmonic spectrum, by frozen waves, found no imaginary mode at its own wavevectors.", "The remaining notes are on the crystal's structure and ground state.", "In rougher runs, whose k-points may differ, another magnetic order lies only 1.7 meV per Mn above the one that is given, and has a gap in r²SCAN+U that is about 0.8 eV wider."]}, "run_times": {"this_property": ["Drawing of randomly displaced supercells: 2 s on 4 vCPUs (AMD EPYC).", "r²SCAN+U single point, 48 runs (spin-polarised): from 17 s (60 atoms, 2×2×2 k-mesh) to 1.7 min (100 atoms, 12 k-points) on 16 vCPUs (AMD EPYC), summing to 36 min.", "PBEsol+U single point, 5 runs (20 atoms, spin-polarised): from 9 s (32 k-points, light settings) to 22 s (150 k-points) on 4 vCPUs (AMD EPYC), summing to 70 s.", "PBEsol+U single point (20 atoms, 256 k-points, spin-polarised): 15 s on 16 vCPUs (AMD EPYC).", "PBEsol+U search for the lowest filling of the orbitals, 2 runs (20 atoms, 8 k-points, spin-polarised, light settings): 5 to 6 s each on 4 vCPUs (AMD EPYC).", "PBEsol+U relaxation (20 atoms, 72 k-points, spin-polarised, 6 steps): 13 s on 16 vCPUs (AMD EPYC).", "PBEsol+U single point with band energies, 3 runs (20 atoms, 150 k-points, spin-polarised): from 11 s (bands at 7 k-points) to 22 s (bands at 110 k-points) on 16 vCPUs (AMD EPYC), summing to 45 s.", "PBEsol+U DFPT permittivity and Born charges with their ground state (20 atoms, 96 k-points, further k-points of its own for the field's response, spin-polarised): 49 s on 16 vCPUs (AMD EPYC).", "phono3py and FourPhonon, phonon Boltzmann transport with three-phonon scattering and randomly sampled four-phonon processes, after a fit of force constants to given forces (10 atoms, 810 three-phonon q-points): 4.7 min on 16 vCPUs (AMD EPYC).", "Together these used 11 vCPU-hours."]}}